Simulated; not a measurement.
{"formula": "Ba2V2O7", "space_group": "P-1", "property": "Seebeck coefficient against doping and temperature", "of": {"carriers": "electrons"}, "method": {"name": "Boltzmann equation at a constant relaxation time, on HSE06's bands with spin–orbit coupling, as our own script fitted them to its levels and r²SCAN's", "program": "The DFT code and BoltzTraP2 26.3.1", "known_error": "In our only tests with gaps over 1 eV in r²SCAN, on three oxides and TiCoSb, whose gaps reach 2.2 eV, it fell short of all 14 measured coefficients, typically by a third."}, "notes": ["BoltzTraP2 interpolated the bands from 133 k-points that symmetry leaves distinct, and misses further points near the edges by about 1 meV.", "Each mass is that of one parabolic band with as many electrons and the same conductivity or Seebeck coefficient.", "The values without an axis are for grains of all orientations side by side. In so low a symmetry the axes are the conductivity's principal ones, which are found anew at each doping and temperature.", "While one sign of carrier conducts, the coefficient depends on how the relaxation time changes with energy, and not on its length. The second set of values has scattering in proportion to the density of states, which in doped crystals missed measurements by more, nearly always falling short, and sometimes had the wrong sign.", "Doping only moves the Fermi level in the static crystal's bands, which is crude at 10²¹ per cm³. Phonon drag and polarons are left out, and whether the crystal can be so doped or so heated isn't calculated.", "The remaining notes are on the crystal's structure and ground state.", "A crystal with this formula and space group has been made, but this one began from another, predicted structure, and needn't have the same arrangement of atoms.", "In our tests on thirteen oxides of pentavalent V, the gap in r²SCAN was from 13% narrower than the measured one to 30% wider, and more often wider."], "caution": "Some of these results are doubtful; see the notes after them.", "structure": {"cell": {"a": 7.105, "b": 7.378, "c": 7.632, "alpha": 89.06, "beta": 63.13, "gamma": 84.05}, "sites": [["Ba", "2i", 0.1986, 0.4334, 0.2257], ["Ba", "2i", 0.2591, 0.8558, 0.8059], ["V", "2i", 0.2126, 0.947, 0.3433], ["V", "2i", 0.3324, 0.339, 0.7347], ["O", "2i", 0.0357, 0.8978, 0.6071], ["O", "2i", 0.1516, 0.2315, 0.9286], ["O", "2i", 0.2174, 0.4335, 0.5983], ["O", "2i", 0.2221, 0.7986, 0.1799], ["O", "2i", 0.3699, 0.1104, 0.2334], ["O", "2i", 0.3984, 0.5082, 0.8406], ["O", "2i", 0.4453, 0.8187, 0.4017]], "relaxed_in": "r²SCAN", "starting_structure": "a guess, made by putting other elements into another crystal's structure, and relaxing or resizing it with learned potentials"}, "values": {"net_doping_per_cm3": [1e+18, 1e+19, 1e+20, 1e+21], "seebeck_coefficient_microvolt_per_K": {"300 K": [-743, -544, -345, -141], "600 K": [-811, -612, -414, -220], "900 K": [-851, -652, -454, -258]}, "seebeck_coefficient_with_scattering_by_density_of_states_microvolt_per_K": {"300 K": [-724, -526, -327, -131], "600 K": [-831, -633, -436, -247], "900 K": [-884, -686, -488, -293]}, "seebeck_coefficient_by_axis_microvolt_per_K": {"best conducting": {"300 K": [-744, -546, -347, -144], "600 K": [-812, -614, -416, -221], "900 K": [-845, -647, -449, -251]}, "second": {"300 K": [-742, -543, -344, -138], "600 K": [-802, -604, -406, -209], "900 K": [-851, -653, -455, -261]}, "third": {"300 K": [-737, -539, -339, -133], "600 K": [-818, -620, -422, -231], "900 K": [-877, -679, -481, -286]}}, "conductivity_over_relaxation_time_1e18_per_ohm_m_s": {"300 K": [0.00044, 0.0044, 0.043, 0.35], "600 K": [0.00026, 0.0026, 0.025, 0.23], "900 K": [0.00022, 0.0022, 0.022, 0.21]}, "conductivity_over_relaxation_time_by_axis_1e18_per_ohm_m_s": {"best conducting": {"300 K": [0.00084, 0.0084, 0.082, 0.67], "600 K": [0.0005, 0.005, 0.05, 0.46], "900 K": [0.00042, 0.0042, 0.042, 0.4]}, "second": {"300 K": [0.00032, 0.0032, 0.031, 0.25], "600 K": [0.00018, 0.0018, 0.018, 0.16], "900 K": [0.00015, 0.0015, 0.015, 0.14]}, "third": {"300 K": [0.00016, 0.0016, 0.016, 0.13], "600 K": [9.2e-05, 0.00092, 0.0091, 0.082], "900 K": [8.5e-05, 0.00085, 0.0085, 0.082]}}, "fermi_level_above_the_conduction_band_bottom_eV": {"300 K": [-0.19, -0.13, -0.08, -0.01], "600 K": [-0.42, -0.3, -0.18, -0.06], "900 K": [-0.66, -0.48, -0.3, -0.11]}, "conductivity_mass_in_electron_masses": {"300 K": [64, 64, 65, 81], "600 K": [110, 110, 110, 120], "900 K": [130, 130, 130, 140]}, "seebeck_mass_in_electron_masses": {"300 K": [6.9, 6.9, 6.8, 5.6], "600 K": [5.8, 5.8, 5.8, 5.7], "900 K": [5.3, 5.3, 5.3, 5.2]}, "highest_power_factor_over_relaxation_time_1e10_W_per_m_K2_s": {"300 K": 0.82, "600 K": 1.1, "900 K": 1.4}, "doping_at_that_power_factor_per_cm3": {"300 K": 5e+20, "600 K": 1e+21, "900 K": 1e+21}, "seebeck_coefficient_at_that_power_factor_microvolt_per_K": {"300 K": -200, "600 K": -220, "900 K": -258}, "gap_of_these_bands_eV": 4.46}, "ground_state": {"method": "r²SCAN", "program": "dft", "energy_above_hull_meV_per_atom": 48, "magnetic_order": "none"}, "notes_on_the_results": {"notes": ["The electrons are so heavy that they may hop rather than move in bands, which the calculation assumes.", "The bands are r²SCAN's, corrected by a fit to HSE06's own levels at 40 k-points. Near the edges the fit misses a point that is left out of it by about 3 meV, on average.", "The bands have a gap of 4.46 eV, against a gap of 3.19 eV in r²SCAN with spin–orbit coupling.", "Within 0.3 eV of their bottom, the conduction bands have minima at the zone-boundary point k = (0.5, 0.5, 0) (one valley), at the zone-boundary point k = (0.5, 0, 0.5) (one valley, 0.11 eV higher) and at Γ (one valley, 0.26 eV higher). Here k is in the reciprocal axes of the conventional cell. Valleys with a barrier of under 15 meV between them count as one.", "The highest power factor is sought among the dopings of 10¹⁷ to 10²¹ per cm³ that give the coefficient the carriers' own sign, and leave the Fermi level within 0.5 eV of the gap. At 600 and 900 K it is still rising at one of those limits.", "The remaining notes are on the crystal's structure and ground state.", "The crystal lies 48 meV per atom above another structure of this formula, one from the Materials Project in space group P-1 too but with its atoms arranged differently."]}, "run_times": {"this_property": ["r²SCAN+SOC single point with band energies, 4 runs (22 atoms, 36 k-points): from 25 s (bands at 46 k-points) to 92 s (bands at 74 k-points) on 16 vCPUs, summing to 3.6 min.", "Gaussian-process model of a hybrid's correction to the bands, 3 runs: 1 to 2 s each on 4 vCPUs (AMD EPYC), summing to 5 s.", "HSE06+SOC single point with band energies, 4 runs (22 atoms, 18 k-points, light settings): from 98 s (bands at 9 k-points) to 3.3 min (bands at 6 k-points) on 32 vCPUs (Intel Xeon), summing to 10 min.", "BoltzTraP2, band interpolation and Boltzmann transport (22 atoms, 22 bands, 133 irreducible k-points): 5 s on 4 vCPUs (AMD EPYC).", "BoltzTraP2, band interpolation and search for valleys (22 atoms, 22 bands, 133 irreducible k-points): 3 s on 4 vCPUs (AMD EPYC).", "Together these used 6.5 vCPU-hours."]}}